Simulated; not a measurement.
{"material": "amorphous SiO₂/largely crystalline HfO₂ with an oxide layer of La, at 3.6×10¹⁴ cations/cm²", "family": "thinner and thicker dipole layers between amorphous silica and largely crystalline hafnia", "design": {"dopant": "La", "codopant": null, "share": 50, "cations": 4}, "added_cations_1e14_per_cm2": {"La": 3.63}, "method": "Learned potentials made this structure. NEP89 quenched the two films, and PET-MAD relaxed them, and then, with every mass set to 25 u, melted the middle of the stack at 5000 K, held it at 3200 K for 4.5 ps, cooled it to 1400 K in 9 ps and then to 100 K, and relaxed it. r²SCAN at 500 eV (PAW, Γ point, dipole correction) then relaxed it for up to 12 steps, towards 0.12 eV/Å. Atoms tagged 0 stayed where the potentials put them, and those tagged 2 moved as one body. The undoped stacks' and crystalline oxides' values were calculated beforehand in the DFT code, with the same PAW files. A threshold shift is the vacuum step of a blank, which is the same stack with a layer of HfO₂, less this stack's. The blank's layer has as many cations as this one. What HSE06 adds to the blank is taken from a blank with eight. No cell was tested for whether bonds still join the silica to the hafnia.", "check_against_measurements": "At this dose the method failed its check. With La, Al and Y, mean shifts from the blank were 0.165 V off, where predicting no shift gives 0.166, though the three came out in the measured order. From the stack with no layer, which wasn't the check's zero, they were 0.05 V off. The measured values were interpolated or scaled from other doses, and the other elements and quantities are unchecked at this one. Measured with La alone, in other stacks: −55 mV for each 10¹⁴/cm² (Suarez-Segovia et al., IEEE Electron Device Letters), and −0.35 V from a cap of unknown dose (Sato et al., VLSI Symposium 2008).", "limits": "There is no silicon channel, gate metal or fixed charge, and the layer was put at the interface by hand. The potentials have no explicit long-range electrostatics. PET-MAD's energies favour large dipoles more than r²SCAN's do, so it probably exaggerates differences between layers. The slab's free faces can set its gap. The melt's height is fixed by an assumed volume for each oxide, which the added thickness mostly repeats.", "note": "This is one small glass. Its step scatters from glass to glass by 0.6 to 1.2 V, depending on the layer, so only the mean of many is a prediction. A state's shares are as the DFT code divides it among the atoms, and another division would give other shares.", "zero_of_the_shifts": "The blank only adds HfO₂ to HfO₂, which should shift nothing, yet its vacuum step lies 0.21 ± 0.05 V from that of the stack with no layer, for an unknown cause. So the zero of these shifts is unsure by about that much, and those from the blank were mostly more negative than the measured ones.", "threshold_shift_of_all_cells_V": {"mean": -0.358, "standard_error": 0.069, "cells": 128, "mean_from_the_stack_with_no_layer": -0.145}, "r2SCAN": {"vacuum_step_hafnia_less_silica_eV": 0.355, "slab_gap_eV": 3.033, "highest_filled_state_shares": {"Si": 0.0, "O": 0.93, "Hf": 0.04, "La": 0.02}, "lowest_empty_state_shares": {"Si": 0.38, "O": 0.61, "Hf": 0.0, "La": 0.01}, "threshold_shift_V": -0.957, "largest_force_left_eV_per_angstrom": 0.324, "dopants": {"La": {"effective_coordination_number": 4.97, "oxygen_bond_angstrom": 2.391, "share_of_its_oxygens_on_Si": 0.44, "share_of_its_oxygens_on_Hf": 0.78}}, "Si_O_Si_bridges": 41, "oxygens_on_one_Si": 13, "O_O_bonds": 0}, "structure_from_the_learned_potentials": {"cell_angstrom": [10.5, 10.5, 28.0], "elements": "Si Si O O O O O Si O O Si O O O Si O O O Si O O Si Si O O O O Si O O O O Si O Si O Si O Si O O O O O Si O Si Si Si O O Si Si O O O O O O Si O O O O O Si O Si Si O Si O O O O Hf O Hf Hf Hf O O O O O O Hf Hf Hf O O O Hf Hf Hf O O O O O Hf O O O O Hf Hf O O Hf O Hf O O O Hf Hf O O O Hf Hf O O Hf O Hf Hf O Hf O Hf O O O O O O O O O O O O La O O La O O La O O La", "tags": "0001110101000000110010010001101100011110110111111000000001011011000101102221221221121121121221121121222211112222121212121211112221221111111122221111111111", "positions_angstrom": [[7.484, 8.54, 6.186], [7.099, 0.85, 6.175], [1.597, 6.34, 5.844], [7.636, 0.029, 14.562], [5.682, 3.73, 12.025], [9.183, 8.936, 15.778], [4.735, 9.194, 8.853], [1.26, 9.171, 12.874], [6.748, 2.186, 5.309], [8.007, 10.042, 11.59], [2.865, 2.581, 6.312], [6.34, 3.605, 7.419], [8.898, 7.745, 6.233], [1.711, 3.65, 5.875], [1.023, 4.974, 6.486], [5.766, 0.5, 7.075], [2.054, 4.974, 12.949], [7.728, 2.945, 10.183], [5.43, 6.338, 5.95], [4.28, 2.982, 5.671], [5.79, 0.768, 12.511], [6.027, 9.98, 8.325], [9.657, 0.68, 8.005], [0.128, 9.932, 11.937], [5.428, 6.012, 7.565], [2.886, 7.628, 7.801], [1.308, 4.886, 8.088], [7.707, 3.817, 15.397], [1.3, 6.109, 10.535], [9.919, 5.189, 6.294], [6.429, 0.184, 9.755], [9.649, 1.714, 11.205], [6.574, 5.019, 8.202], [10.076, 2.051, 8.8], [5.82, 3.424, 5.878], [2.597, 2.232, 10.566], [6.369, 10.276, 11.377], [0.074, 5.843, 14.724], [1.938, 6.317, 12.066], [6.456, 7.503, 5.52], [5.295, 8.97, 11.483], [9.927, 4.418, 9.886], [7.07, 8.876, 7.735], [1.091, 7.58, 12.704], [6.249, 3.544, 10.566], [6.296, 4.97, 9.771], [9.364, 2.86, 10.028], [3.73, 8.544, 11.545], [4.68, 7.508, 16.205], [3.097, 2.569, 7.911], [2.08, 8.963, 5.715], [1.762, 10.338, 6.545], [2.645, 7.499, 6.196], [8.332, 1.097, 7.195], [2.472, 10.2, 7.989], [7.482, 9.965, 5.375], [10.321, 6.966, 8.245], [2.752, 8.702, 10.232], [4.007, 6.961, 5.507], [0.432, 5.625, 9.257], [2.837, 9.567, 12.488], [2.395, 1.121, 5.791], [9.516, 10.215, 9.361], [5.11, 2.673, 9.68], [0.201, 0.15, 6.875], [9.241, 6.435, 7.123], [7.943, 5.784, 7.815], [9.437, 0.08, 10.984], [3.154, 8.936, 8.723], [6.116, 8.207, 16.51], [3.573, 2.499, 9.408], [5.884, 4.93, 5.222], [5.617, 4.191, 20.761], [5.619, 7.692, 20.754], [8.145, 0.698, 20.955], [10.134, 7.88, 18.757], [8.142, 7.696, 20.952], [4.361, 0.691, 22.338], [5.986, 0.886, 14.721], [9.61, 4.194, 22.35], [2.891, 7.688, 20.945], [3.346, 8.488, 16.367], [3.636, 0.924, 17.4], [0.37, 0.704, 20.757], [9.511, 9.806, 18.684], [9.611, 2.78, 18.799], [4.362, 4.189, 22.344], [5.271, 0.45, 18.615], [8.008, 9.802, 17.1], [5.65, 2.443, 22.718], [3.483, 6.976, 11.946], [0.366, 4.191, 20.767], [9.611, 7.694, 22.339], [6.12, 7.738, 18.603], [6.106, 4.059, 18.484], [3.211, 2.437, 22.773], [1.626, 9.285, 19.183], [6.502, 2.784, 14.856], [0.402, 9.446, 22.701], [0.84, 2.349, 13.66], [1.779, 9.442, 21.234], [0.368, 7.69, 20.757], [2.895, 0.694, 20.948], [3.212, 9.439, 22.759], [3.885, 0.542, 14.679], [2.603, 10.282, 15.947], [2.759, 2.782, 17.156], [1.801, 6.013, 19.163], [8.461, 5.949, 22.772], [9.614, 0.695, 22.342], [5.621, 0.701, 20.759], [1.775, 2.441, 21.247], [9.664, 5.896, 18.288], [5.65, 9.442, 22.706], [6.185, 0.44, 16.783], [7.027, 5.944, 21.244], [0.877, 4.123, 14.738], [8.142, 4.195, 20.964], [1.115, 4.021, 16.79], [3.212, 5.944, 22.77], [2.67, 7.754, 18.397], [7.029, 9.446, 21.242], [2.986, 3.337, 15.057], [8.142, 7.842, 17.967], [10.486, 1.078, 18.444], [7.26, 5.206, 14.659], [4.359, 7.689, 22.334], [1.774, 5.939, 21.246], [8.463, 9.445, 22.77], [0.282, 4.357, 18.651], [0.401, 5.946, 22.718], [7.026, 2.445, 21.249], [0.956, 7.767, 17.315], [9.235, 3.352, 15.083], [4.476, 6.682, 17.641], [4.574, 6.725, 14.846], [6.704, 5.887, 19.172], [4.395, 9.072, 18.759], [7.382, 4.101, 16.966], [1.199, 1.06, 16.645], [8.463, 2.444, 22.778], [5.65, 5.943, 22.71], [0.402, 2.441, 22.721], [2.891, 4.19, 20.961], [9.753, 0.845, 14.768], [1.232, 9.845, 14.355], [6.833, 9.653, 19.068], [4.986, 4.735, 14.013], [4.35, 3.76, 17.695], [9.068, 1.0, 16.934], [2.807, 1.877, 12.946], [6.468, 2.239, 19.105], [1.724, 2.534, 18.969], [8.914, 6.709, 15.864]]}, "structure_after_r2SCAN": {"cell_angstrom": [10.5, 10.5, 28.0], "elements": "Si Si O O O O O Si O O Si O O O Si O O O Si O O Si Si O O O O Si O O O O Si O Si O Si O Si O O O O O Si O Si Si Si O O Si Si O O O O O O Si O O O O O Si O Si Si O Si O O O O Hf O Hf Hf Hf O O O O O O Hf Hf Hf O O O Hf Hf Hf O O O O O Hf O O O O Hf Hf O O Hf O Hf O O O Hf Hf O O O Hf Hf O O Hf O Hf Hf O Hf O Hf O O O O O O O O O O O O La O O La O O La O O La", "tags": "0001110101000000110010010001101100011110110111111000000001011011000101102221221221121121121221121121222211112222121212121211112221221111111122221111111111", "positions_angstrom": [[7.484, 8.54, 6.186], [7.099, 0.85, 6.175], [1.597, 6.34, 5.844], [7.774, 0.227, 14.462], [5.484, 3.619, 11.89], [9.579, 9.293, 15.535], [4.735, 9.194, 8.853], [1.448, 9.338, 12.753], [6.748, 2.186, 5.309], [8.11, 9.977, 11.533], [2.865, 2.581, 6.312], [6.34, 3.605, 7.419], [8.898, 7.745, 6.233], [1.711, 3.65, 5.875], [1.023, 4.974, 6.486], [5.766, 0.5, 7.075], [2.151, 5.142, 12.814], [7.73, 2.947, 10.163], [5.43, 6.338, 5.95], [4.28, 2.982, 5.671], [5.92, 0.822, 12.356], [6.027, 9.98, 8.325], [9.657, 0.68, 8.005], [0.27, 10.008, 11.81], [5.428, 6.012, 7.565], [2.886, 7.628, 7.801], [1.308, 4.886, 8.088], [7.851, 4.118, 14.934], [1.329, 6.196, 10.465], [9.919, 5.189, 6.294], [6.521, 0.18, 9.698], [9.626, 1.713, 11.195], [6.574, 5.019, 8.202], [10.076, 2.051, 8.8], [5.82, 3.424, 5.878], [2.723, 1.806, 10.477], [6.491, 10.258, 11.311], [-0.01, 6.074, 14.317], [2.03, 6.47, 11.945], [6.456, 7.503, 5.52], [5.449, 8.947, 11.403], [9.951, 4.425, 9.892], [7.07, 8.876, 7.735], [1.259, 7.75, 12.599], [6.212, 3.473, 10.5], [6.277, 4.934, 9.761], [9.365, 2.87, 10.028], [3.875, 8.58, 11.485], [5.135, 7.856, 15.824], [3.097, 2.569, 7.911], [2.08, 8.963, 5.715], [1.762, 10.338, 6.545], [2.645, 7.499, 6.196], [8.332, 1.097, 7.195], [2.472, 10.2, 7.989], [7.482, 9.965, 5.375], [10.321, 6.966, 8.245], [2.79, 8.711, 10.232], [4.007, 6.961, 5.507], [0.437, 5.641, 9.249], [3.048, 9.641, 12.412], [2.395, 1.121, 5.791], [9.554, 10.195, 9.32], [5.164, 2.58, 9.547], [0.201, 0.15, 6.875], [9.241, 6.435, 7.123], [7.943, 5.784, 7.815], [9.51, 0.075, 10.934], [3.154, 8.936, 8.723], [6.583, 8.548, 16.098], [3.636, 2.292, 9.356], [5.884, 4.93, 5.222], [5.931, 4.69, 20.326], [5.933, 8.19, 20.319], [8.458, 1.196, 20.52], [10.64, 8.452, 18.17], [8.455, 8.194, 20.517], [4.674, 1.19, 21.903], [6.105, 1.118, 14.51], [9.924, 4.692, 21.915], [3.204, 8.187, 20.51], [3.893, 8.867, 16.03], [3.772, 1.236, 17.202], [0.684, 1.203, 20.322], [9.876, 10.293, 18.273], [9.82, 3.402, 18.304], [4.676, 4.688, 21.908], [5.508, 0.908, 18.27], [8.264, 10.233, 16.717], [5.964, 2.942, 22.283], [3.619, 7.0, 11.823], [0.68, 4.69, 20.332], [9.924, 8.193, 21.904], [6.547, 8.169, 18.239], [6.351, 4.535, 18.063], [3.525, 2.936, 22.338], [2.015, 9.712, 18.77], [6.668, 3.015, 14.545], [0.716, 9.945, 22.266], [1.026, 2.607, 13.378], [2.092, 9.941, 20.799], [0.682, 8.189, 20.321], [3.208, 1.193, 20.512], [3.525, 9.938, 22.324], [4.023, 0.681, 14.59], [2.629, 10.435, 15.866], [3.023, 3.092, 16.749], [2.093, 6.576, 18.688], [8.774, 6.448, 22.336], [9.928, 1.194, 21.906], [5.935, 1.2, 20.324], [2.088, 2.94, 20.812], [10.183, 6.494, 17.551], [5.964, 9.941, 22.27], [6.371, 0.838, 16.498], [7.34, 6.442, 20.808], [0.877, 4.409, 14.404], [8.456, 4.693, 20.529], [1.419, 4.418, 16.358], [3.526, 6.443, 22.334], [3.174, 8.213, 18.026], [7.343, 9.945, 20.807], [3.347, 3.511, 14.728], [8.508, 8.309, 17.649], [10.663, 1.65, 18.045], [7.405, 5.416, 14.069], [4.673, 8.187, 21.898], [2.088, 6.437, 20.811], [8.777, 9.944, 22.335], [0.599, 4.876, 18.19], [0.715, 6.445, 22.282], [7.34, 2.944, 20.814], [1.585, 8.639, 16.727], [9.366, 3.596, 14.646], [4.96, 7.021, 17.267], [4.972, 7.092, 14.461], [7.112, 6.318, 18.75], [4.777, 9.474, 18.404], [7.574, 4.627, 16.466], [1.368, 1.492, 16.317], [8.776, 2.943, 22.342], [5.964, 6.442, 22.275], [0.716, 2.94, 22.285], [3.205, 4.689, 20.526], [9.931, 1.133, 14.387], [1.415, 10.142, 14.147], [7.154, 10.141, 18.666], [5.062, 4.999, 13.765], [4.597, 4.099, 17.312], [9.237, 1.471, 16.557], [3.05, 1.967, 12.876], [6.77, 2.744, 18.668], [1.927, 3.045, 18.564], [8.89, 7.092, 15.478]]}, "run_times": ["melt and quench of 2 cells with the learned potential PET-MAD, 64 runs (154 atoms): 1,943 to 4,357 s each on 4 vCPUs (AMD EPYC, Intel Xeon).", "r²SCAN relaxation, 128 runs (154 atoms): 103 to 865 s each on 16 vCPUs (AMD EPYC, Intel Xeon).", "HSE06 single point, 4 runs (154 atoms): 361 to 417 s each on 16 vCPUs (AMD EPYC)."]}